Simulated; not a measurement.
{"formula": "Zr4InSnC2", "space_group": "P-6m2", "property": "plasma frequency and Fermi velocity", "method": {"name": "r²SCAN", "program": "The DFT code and BoltzTraP2 26.3.1", "known_error": "In our tests on 28 metals, its plasma frequencies missed the measured ones by 13% in the median and were mostly too high, most of all in the magnets Fe and FeSn, at 1.7 and 2.6 times the measured."}, "notes": ["BoltzTraP2 interpolated the bands from 700 irreducible k-points. The sums over the Fermi surface are at 300 K, without spin–orbit coupling. The plasma frequency is Drude's, unscreened. All electrons are taken to have one mean free path λ, which isn't calculated. Correlations that make electrons heavier are left out."], "values": {"plasma_frequency_eV": 3.88, "rms_fermi_velocity_1e5_m_per_s": 5.81, "resistivity_times_mean_free_path_1e-16_ohm_m2": 19.4, "lowest_plasma_frequency_eV": 2.72, "highest_plasma_frequency_eV": 4.35, "resistivity_times_mean_free_path_along_best_axis_1e-16_ohm_m2": 15.7, "resistivity_times_mean_free_path_along_worst_axis_1e-16_ohm_m2": 36.7}, "structure": {"cell": {"a": 3.374, "c": 14.809}, "sites": [["Zr", "2g", 0, 0, 0.3365], ["Zr", "2h", "1/3", "2/3", 0.1693], ["In", "1a", 0, 0, 0], ["Sn", "1d", "1/3", "2/3", 0.5], ["C", "2i", "2/3", "1/3", 0.252]], "relaxed_in": "r²SCAN", "starting_structure": "a calculated one from the Open Quantum Materials Database"}, "ground_state": {"method": "r²SCAN", "program": "dft", "energy_above_hull_meV_per_atom": 0, "magnetic_order": "none"}, "notes_on_the_results": {"notes": ["The plasma frequency is 4.35 eV in the ab plane and 2.72 along c, with a root mean square of 3.88. On their own k-mesh, these sums have 0.31 states per eV and atom at the Fermi level.", "The resistivity times λ is 15.7 × 10⁻¹⁶ Ω m² in the ab plane and 36.7 along c, with a harmonic mean of 19.4."]}, "run_times": {"this_property": ["r²SCAN single point with band energies, 2 runs (8 atoms, 432 k-points): 19 s (bands at 72 k-points) and 21 s (bands at 120 k-points) on 4 vCPUs (AMD EPYC).", "r²SCAN single point with band energies, 5 runs (8 atoms, 432 k-points): from 15 s (bands at 300 k-points) to 31 s (bands at 700 k-points) on 16 vCPUs (AMD EPYC), summing to 98 s.", "BoltzTraP2, band interpolation and Boltzmann transport, 4 runs (8 atoms, 6 bands): from 6 s (120 irreducible k-points) to 12 s (700 irreducible k-points) on 4 vCPUs (AMD EPYC), summing to 33 s.", "Together these used 31 vCPU-minutes."]}}